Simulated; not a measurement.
{"formula": "Mg2Pd9Te", "space_group": "P4/mmm", "property": "electric field gradients and quadrupole couplings", "method": {"name": "r²SCAN", "program": "our DFT code", "known_error": "In our tests on 74 crystals, 83 quadrupole couplings of various elements lay typically 10% from the measured ones, and within 25% four times in five, though small ones can be far off."}, "notes": ["The gradients are for atoms at rest. Vzz is the tensor's principal value of largest size. A coupling is the size of eQVzz/h, for the isotope's tabulated quadrupole moment Q (Stone, IAEA, INDC(NDS)-0833, 2021). A site's number counts its element's sites in the structure's order.", "Spin–orbit coupling is left out, which can move the gradients at and beside Te. In our tests it moved some heavy elements' by next to nothing, and Bi's in Bi₂Se₃ by over half."], "caution": "Some of these results are doubtful; see the notes after them.", "structure": {"cell": {"a": 3.967, "c": 11.942}, "sites": [["Mg", "2g", 0, 0, 0.3393], ["Pd", "1c", 0.5, 0.5, 0], ["Pd", "2e", 0, 0.5, 0.5], ["Pd", "2h", 0.5, 0.5, 0.3356], ["Pd", "4i", 0, 0.5, 0.1721], ["Te", "1a", 0, 0, 0]], "relaxed_in": "r²SCAN", "starting_structure": "a calculated one from the Alexandria database"}, "values": {"sites": {"Mg": {"Vzz_1e21_V_per_m2": 0.13, "asymmetry": 0.0, "Vzz_axis": "along c", "isotope": "25Mg", "quadrupole_coupling_size_MHz": 0.639, "highest_NQR_line_MHz": 0.192}, "Pd1": {"Vzz_1e21_V_per_m2": -8.41, "asymmetry": 0.0, "isotope": "105Pd", "quadrupole_coupling_size_MHz": 134, "highest_NQR_line_MHz": 40.2}, "Pd2": {"Vzz_1e21_V_per_m2": -2.77, "asymmetry": 0.96, "isotope": "105Pd", "quadrupole_coupling_size_MHz": 44.3, "highest_NQR_line_MHz": 11.8}, "Pd3": {"Vzz_1e21_V_per_m2": -3.37, "asymmetry": 0.0, "isotope": "105Pd", "quadrupole_coupling_size_MHz": 53.8, "highest_NQR_line_MHz": 16.1}, "Pd4": {"Vzz_1e21_V_per_m2": -5.98, "asymmetry": 0.01, "isotope": "105Pd", "quadrupole_coupling_size_MHz": 95.4, "highest_NQR_line_MHz": 28.6}, "Te": {"Vzz_1e21_V_per_m2": 7.56, "asymmetry": 0.0}}}, "ground_state": {"method": "r²SCAN", "program": "our DFT code", "energy_above_hull_meV_per_atom": 53, "magnetic_order": "none"}, "notes_on_the_results": {"notes": ["At Mg, a coarser mesh of k-points changes the gradient by 8%.", "The gradient at Pd1, Pd2, Pd3 and Pd4 is what is left of large parts that cancel. In our repeats of gradients over 0.3 × 10²¹ V/m² that passed our other checks, our DFT code's and VASP's sizes differed by over a quarter at 3 of 36 sites of Pd and 12 of 55 of Pt.", "At Pd1, Pd2, Pd3, Pd4 and Te, a coarser mesh of k-points may change the gradient by up to a quarter, or by 0.04 × 10²¹ V/m² where it is small.", "Where the asymmetry is near 1, Vzz's sign and axis say little."]}, "run_times": {"this_property": ["Our DFT code, r²SCAN single point with electric field gradients (12 atoms, 1,014 k-points): 11 s on 16 vCPUs (AMD EPYC).", "Our DFT code, r²SCAN single point with electric field gradients (12 atoms, 486 k-points): 54 s on 4 vCPUs (Intel Xeon).", "Together these used 6.5 vCPU-minutes."]}}